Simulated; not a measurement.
{"material": "amorphous SiO₂/largely crystalline HfO₂ with an oxide layer of 50% Li and 50% Nb", "family": "dipole layers between amorphous silica and largely crystalline hafnia", "design": {"dopant": "Li", "codopant": "Nb", "share": 50}, "added_cations_1e14_per_cm2": {"Li": 3.63, "Nb": 3.63}, "method": "Learned potentials made this structure. NEP89 quenched the two films, and PET-MAD relaxed them, and then, with every mass set to 25 u, melted the middle of the stack at 5000 K, held it at 3200 K for 4.5 ps, cooled it to 1400 K in 9 ps and then to 100 K, and relaxed it. r²SCAN at 500 eV (PAW, Γ point, dipole correction) then relaxed it for up to 12 steps, towards 0.12 eV/Å. Atoms tagged 0 stayed where the potentials put them, and those tagged 2 moved as one body. The undoped stacks' and crystalline oxides' values were calculated beforehand in the DFT code, with the same PAW files. A threshold shift is the vacuum step of a blank, which is the same stack with a layer of HfO₂, less this stack's.", "check_against_measurements": "This method missed its check: for six elements, differences between mean shifts were 0.32 V off, where 0.25 was allowed and predicting no change gives 0.44. That supports a large change's direction, and not its size. The other quantities are unchecked. No measured shift was compared for Li. No measured shift was compared for Nb.", "limits": "There is no silicon channel, gate metal or fixed charge, and the layer was put at the interface by hand. The potentials have no explicit long-range electrostatics. PET-MAD's energies favour large dipoles more than r²SCAN's do, so it probably exaggerates differences between layers. The slab's free faces can set its gap. The melt's height is fixed by an assumed volume for each oxide, which the added thickness mostly repeats.", "note": "This is one small glass. Its step scatters from glass to glass by 0.6 to 1.2 V, depending on the layer, so only the mean of many is a prediction. A state's shares are as the DFT code divides it among the atoms, and another division would give other shares.", "zero_of_the_shifts": "The blank only adds HfO₂ to HfO₂, which should shift nothing, yet its vacuum step lies 0.26 ± 0.05 V from that of the stack with no layer, for an unknown cause. So the zero of these shifts is unsure by about that much, and those from the blank were mostly more negative than the measured ones.", "threshold_shift_of_all_cells_V": {"mean": -0.575, "standard_error": 0.079, "cells": 125, "mean_from_the_stack_with_no_layer": -0.315}, "r2SCAN": {"vacuum_step_hafnia_less_silica_eV": -0.697, "slab_gap_eV": 3.495, "highest_filled_state_shares": {"Si": 0.0, "O": 0.94, "Hf": 0.05, "Nb": 0.01, "Li": 0.0}, "lowest_empty_state_shares": {"Si": 0.01, "O": 0.32, "Hf": 0.03, "Nb": 0.63, "Li": 0.0}, "threshold_shift_V": -1.098, "largest_force_left_eV_per_angstrom": 0.157, "dopants": {"Li": {"effective_coordination_number": 2.72, "oxygen_bond_angstrom": 1.924, "share_of_its_oxygens_on_Si": 0.0, "share_of_its_oxygens_on_Hf": 0.75}, "Nb": {"effective_coordination_number": 4.11, "oxygen_bond_angstrom": 1.893, "share_of_its_oxygens_on_Si": 0.19, "share_of_its_oxygens_on_Hf": 0.62}}, "Si_O_Si_bridges": 45, "oxygens_on_one_Si": 5, "O_O_bonds": 0}, "structure_from_the_learned_potentials": {"cell_angstrom": [10.5, 10.5, 29.0], "elements": "Si O O Si O O Si O O O O O O O O O O O Si Si O Si O O O O Si Si O O Si O O Si Si O Si O Si Si O O O O Si Si O O O O O O O Si Si O O O Si Si Si O O Si O O O Si O O O Si O O O O Hf O O O O Hf O O O O Hf O O O O O O Hf O Hf O O Hf O O O O Hf Hf Hf Hf Hf O Hf Hf Hf Hf O Hf Hf Hf O Hf O O O O Hf O Hf O O O O O O O O O O Hf O O Hf O Hf O O Nb Nb Li O Nb O Li Nb O O O Li O Li O O O O O O", "tags": "00100110100011011001000010011011101100100111100001101101110010010111010111121121111211222212122221221222112121112122112211122111221212221122211211111111111111111111", "positions_angstrom": [[9.808, 4.388, 6.203], [6.827, 3.411, 7.997], [5.126, 5.486, 12.475], [0.954, 9.727, 6.651], [6.502, 7.398, 5.655], [4.826, 6.685, 10.12], [2.935, 4.458, 9.312], [2.878, 5.903, 8.559], [8.577, 7.553, 9.974], [0.759, 0.532, 5.665], [5.803, 4.938, 6.207], [9.678, 7.114, 7.659], [4.368, 7.473, 14.699], [4.625, 0.744, 11.65], [9.866, 4.404, 7.818], [2.968, 8.307, 9.373], [9.96, 1.182, 12.167], [4.779, 7.23, 7.492], [6.358, 0.833, 6.639], [8.86, 0.337, 11.374], [8.28, 4.0, 5.809], [10.03, 7.358, 6.096], [0.396, 3.266, 5.711], [7.738, 0.859, 7.538], [6.37, 4.478, 10.414], [0.888, 8.255, 5.97], [6.811, 3.658, 6.401], [9.605, 7.904, 11.182], [2.527, 9.699, 11.448], [4.859, 0.7, 7.355], [10.418, 3.568, 9.069], [2.933, 7.145, 11.824], [5.996, 2.9, 12.425], [3.263, 0.778, 7.789], [5.852, 3.44, 9.271], [3.173, 4.73, 10.897], [3.914, 7.117, 8.835], [10.159, 9.804, 7.673], [5.994, 1.578, 11.472], [6.037, 6.415, 6.85], [4.265, 3.652, 8.816], [8.402, 3.181, 18.464], [6.039, 1.966, 9.913], [1.533, 3.679, 9.086], [4.034, 6.022, 11.407], [0.844, 1.93, 6.516], [7.196, 6.24, 8.009], [6.655, 10.052, 5.658], [10.175, 5.834, 5.529], [2.073, 1.644, 11.632], [9.468, 6.758, 12.268], [2.39, 1.992, 7.079], [0.648, 7.996, 10.682], [3.143, 0.62, 11.002], [7.415, 8.677, 6.052], [9.092, 9.296, 11.815], [9.552, 3.224, 10.267], [3.194, 0.864, 9.399], [9.21, 0.554, 8.185], [8.287, 7.394, 8.427], [0.939, 1.439, 12.776], [6.299, 2.237, 5.794], [8.869, 8.301, 5.408], [2.238, 8.252, 10.844], [10.222, 1.77, 7.715], [7.672, 4.911, 12.83], [7.312, 0.674, 11.851], [6.341, 4.455, 12.051], [7.6, 8.695, 7.694], [9.034, 0.426, 9.767], [2.43, 9.941, 7.319], [8.789, 5.918, 13.463], [6.098, 5.506, 19.958], [8.059, 6.956, 14.498], [8.071, 8.463, 17.95], [6.226, 9.077, 23.581], [6.152, 4.279, 18.246], [2.854, 5.484, 19.9], [2.728, 9.08, 23.583], [0.618, 3.322, 18.462], [9.617, 6.648, 16.678], [0.816, 10.492, 15.805], [7.731, 1.355, 14.79], [4.473, 6.674, 21.579], [2.744, 0.263, 19.868], [1.74, 4.154, 16.088], [4.471, 2.677, 23.155], [9.724, 6.638, 23.54], [0.975, 9.399, 21.77], [2.725, 3.825, 23.592], [9.633, 5.526, 19.872], [6.222, 1.384, 23.526], [1.468, 0.668, 17.659], [2.725, 0.014, 22.049], [0.967, 1.429, 21.57], [6.227, 0.015, 22.053], [4.471, 1.424, 21.569], [6.19, 8.064, 19.589], [9.726, 0.019, 22.056], [9.726, 9.082, 23.587], [2.827, 8.078, 19.683], [4.476, 9.397, 21.764], [7.975, 1.428, 21.573], [4.476, 7.931, 23.159], [1.031, 1.587, 19.406], [7.884, 1.579, 19.502], [0.972, 2.677, 23.16], [2.544, 4.256, 18.308], [6.22, 3.825, 23.582], [0.924, 7.214, 19.5], [8.03, 7.048, 19.528], [9.655, 4.808, 17.967], [7.978, 7.931, 23.16], [9.71, 8.066, 19.887], [6.223, 5.265, 22.059], [2.724, 5.266, 22.065], [4.487, 6.872, 19.42], [9.154, 3.899, 16.124], [0.976, 7.933, 23.165], [9.723, 1.386, 23.53], [4.521, 5.596, 17.783], [1.118, 8.488, 17.849], [6.273, 0.236, 19.867], [9.725, 5.268, 22.066], [7.978, 6.677, 21.578], [2.782, 9.521, 18.173], [9.718, 0.749, 19.844], [6.13, 2.784, 19.619], [7.976, 4.151, 21.773], [7.979, 9.4, 21.767], [4.494, 8.374, 17.67], [2.725, 6.638, 23.536], [10.298, 1.782, 15.783], [2.721, 1.383, 23.521], [0.974, 4.152, 21.778], [6.228, 6.635, 23.53], [6.266, 9.505, 18.13], [2.701, 2.789, 19.743], [4.47, 4.148, 21.767], [7.973, 2.679, 23.16], [9.722, 3.828, 23.592], [4.415, 1.693, 19.404], [4.258, 3.108, 17.853], [0.971, 6.68, 21.582], [8.116, 2.152, 16.296], [8.487, 7.981, 16.107], [4.938, 1.94, 16.438], [2.703, 9.57, 16.006], [4.563, 9.056, 15.476], [6.537, 8.912, 16.071], [0.948, 7.078, 16.631], [0.316, 3.645, 15.078], [1.273, 0.345, 13.917], [10.065, 5.153, 14.123], [9.727, 9.264, 15.595], [4.595, 6.129, 15.934], [4.62, 0.402, 17.794], [6.732, 0.156, 13.853], [7.642, 0.731, 17.613], [4.984, 10.413, 14.391], [1.082, 5.799, 18.03], [7.692, 5.674, 17.976], [0.966, 2.884, 13.509], [6.531, 3.17, 16.486]]}, "structure_after_r2SCAN": {"cell_angstrom": [10.5, 10.5, 29.0], "elements": "Si O O Si O O Si O O O O O O O O O O O Si Si O Si O O O O Si Si O O Si O O Si Si O Si O Si Si O O O O Si Si O O O O O O O Si Si O O O Si Si Si O O Si O O O Si O O O Si O O O O Hf O O O O Hf O O O O Hf O O O O O O Hf O Hf O O Hf O O O O Hf Hf Hf Hf Hf O Hf Hf Hf Hf O Hf Hf Hf O Hf O O O O Hf O Hf O O O O O O O O O O Hf O O Hf O Hf O O Nb Nb Li O Nb O Li Nb O O O Li O Li O O O O O O", "tags": "00100110100011011001000010011011101100100111100001101101110010010111010111121121111211222212122221221222112121112122112211122111221212221122211211111111111111111111", "positions_angstrom": [[9.808, 4.388, 6.203], [6.827, 3.411, 7.997], [5.104, 5.493, 12.466], [0.954, 9.727, 6.651], [6.502, 7.398, 5.655], [4.818, 6.685, 10.118], [2.935, 4.459, 9.311], [2.878, 5.903, 8.559], [8.573, 7.545, 9.976], [0.759, 0.532, 5.665], [5.803, 4.938, 6.207], [9.678, 7.114, 7.659], [3.552, 6.959, 14.939], [4.517, 0.845, 11.688], [9.866, 4.404, 7.818], [2.968, 8.309, 9.367], [9.812, 1.257, 12.147], [4.779, 7.23, 7.492], [6.358, 0.833, 6.639], [8.781, 0.331, 11.36], [8.28, 4.0, 5.809], [10.03, 7.358, 6.096], [0.396, 3.266, 5.711], [7.738, 0.859, 7.538], [6.356, 4.484, 10.398], [0.888, 8.255, 5.97], [6.811, 3.658, 6.401], [9.596, 7.904, 11.19], [2.442, 9.74, 11.408], [4.859, 0.7, 7.355], [10.423, 3.581, 9.075], [2.933, 7.182, 11.815], [5.988, 2.911, 12.408], [3.263, 0.778, 7.789], [5.846, 3.432, 9.27], [3.157, 4.747, 10.893], [3.914, 7.117, 8.835], [10.159, 9.804, 7.673], [5.943, 1.572, 11.478], [6.037, 6.415, 6.85], [4.265, 3.652, 8.816], [7.855, 3.186, 18.379], [5.994, 1.963, 9.914], [1.538, 3.68, 9.069], [4.015, 6.042, 11.407], [0.844, 1.93, 6.516], [7.196, 6.24, 8.009], [6.655, 10.052, 5.658], [10.175, 5.834, 5.529], [1.952, 1.685, 11.643], [9.454, 6.783, 12.308], [2.39, 1.992, 7.079], [0.635, 7.963, 10.671], [3.05, 0.677, 11.017], [7.415, 8.677, 6.052], [9.101, 9.306, 11.801], [9.552, 3.247, 10.267], [3.156, 0.895, 9.402], [9.21, 0.554, 8.185], [8.287, 7.394, 8.427], [0.778, 1.528, 12.766], [6.299, 2.237, 5.794], [8.869, 8.301, 5.408], [2.218, 8.273, 10.83], [10.222, 1.77, 7.715], [7.651, 4.924, 12.784], [7.225, 0.618, 11.774], [6.314, 4.463, 12.032], [7.6, 8.695, 7.694], [9.019, 0.414, 9.756], [2.43, 9.941, 7.319], [8.665, 5.992, 13.475], [5.526, 5.532, 19.914], [7.812, 7.043, 14.384], [7.53, 8.519, 17.895], [5.678, 9.135, 23.541], [5.582, 4.328, 18.227], [2.245, 5.56, 19.879], [2.18, 9.138, 23.543], [0.069, 3.3, 18.389], [9.062, 6.697, 16.714], [0.415, 10.492, 15.724], [7.145, 1.271, 14.826], [3.925, 6.733, 21.539], [2.205, 0.29, 19.821], [1.524, 4.126, 16.084], [3.923, 2.735, 23.115], [9.176, 6.696, 23.5], [0.427, 9.457, 21.73], [2.177, 3.883, 23.552], [9.1, 5.548, 19.825], [5.674, 1.442, 23.486], [0.973, 0.657, 17.592], [2.177, 0.072, 22.009], [0.419, 1.487, 21.53], [5.679, 0.073, 22.013], [3.923, 1.482, 21.529], [5.67, 8.099, 19.55], [9.178, 0.077, 22.016], [9.178, 9.14, 23.548], [2.312, 8.127, 19.654], [3.928, 9.455, 21.724], [7.427, 1.486, 21.534], [3.928, 7.989, 23.119], [0.501, 1.584, 19.351], [7.339, 1.601, 19.454], [0.424, 2.735, 23.12], [2.001, 4.267, 18.323], [5.672, 3.884, 23.542], [0.429, 7.206, 19.431], [7.524, 7.103, 19.477], [9.095, 4.812, 17.929], [7.43, 7.989, 23.12], [9.212, 8.086, 19.794], [5.675, 5.323, 22.019], [2.175, 5.324, 22.025], [3.952, 6.913, 19.382], [8.746, 3.859, 16.056], [0.427, 7.991, 23.125], [9.175, 1.444, 23.49], [3.896, 5.578, 17.79], [0.649, 8.463, 17.772], [5.735, 0.266, 19.822], [9.177, 5.326, 22.026], [7.43, 6.735, 21.538], [2.29, 9.528, 18.124], [9.179, 0.792, 19.799], [5.604, 2.818, 19.575], [7.428, 4.209, 21.733], [7.431, 9.458, 21.727], [4.007, 8.368, 17.649], [2.177, 6.696, 23.496], [9.954, 1.796, 15.638], [2.173, 1.442, 23.481], [0.426, 4.21, 21.738], [5.68, 6.693, 23.49], [5.729, 9.529, 18.073], [2.149, 2.807, 19.734], [3.922, 4.206, 21.728], [7.425, 2.737, 23.12], [9.174, 3.886, 23.552], [3.882, 1.714, 19.39], [3.727, 3.113, 17.853], [0.423, 6.738, 21.542], [7.553, 2.213, 16.253], [8.012, 8.044, 16.064], [4.379, 1.978, 16.532], [2.272, 9.514, 15.943], [3.983, 8.625, 15.398], [6.028, 8.88, 15.951], [0.408, 7.067, 16.562], [0.031, 3.62, 15.11], [1.072, 0.42, 13.901], [9.868, 5.242, 14.279], [9.274, 9.319, 15.569], [3.313, 5.418, 15.867], [4.093, 0.432, 17.775], [6.19, -0.312, 14.273], [7.081, 0.772, 17.565], [4.431, 9.57, 13.968], [0.536, 5.775, 17.944], [7.144, 5.685, 17.954], [0.739, 2.983, 13.501], [5.978, 3.208, 16.422]]}, "run_times": ["melt and quench of 2 cells with the learned potential PET-MAD, 64 runs (164 atoms): 2,127 to 5,883 s each on 4 vCPUs (AMD EPYC, Intel Xeon).", "r²SCAN relaxation, 125 runs (164 atoms): 100 to 627 s each on 16 vCPUs (AMD EPYC, Intel Xeon).", "HSE06 single point, 4 runs (164 atoms): 667 to 823 s each on 16 vCPUs (AMD EPYC, Intel Xeon)."]}